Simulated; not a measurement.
{"series": "On fluorinated monoclinic HfO₂(-111), with 18.3 F per nm², a reagent hands one acac to one Hf atom, and leaves with one of the surface's halogen atoms", "what_changes": "the reagent", "about": "These values are gathered from the members' own records, and the series may have further members that aren't given here. A pair of members is compared in the methods that have both. The methods disagree on it if two put it in opposite orders, each by more than any stated margin, and it's otherwise too close to tell if one is within that margin. Signs are counted likewise. A percentage is null where the mean size is within the margin. Agreement between methods doesn't show that they're right.", "quantities": [{"quantity": "the reaction energy, in eV", "methods_and_checks": ["A model of a step in thermal atomic layer etching. Materials and reagents are varied systematically, so this pair needn't be a known or workable etch. A star marks what is bound to the surface. Each gas is the one written molecule, though some would condense or form dimers, as those of Al and Ga do strongly. Plane-wave PAW DFT on slabs in the DFT code, with no zero-point terms. A learned potential proposed the structures, r²SCAN+rVV10 converged them, and any other method is a single point on those. This sort missed our check against the temperatures at which chlorosilanes begin to exchange Cl for F on fluoride powders, which tests only an order. Over 14 cases, the path's highest point over the free reagent in r²SCAN+rVV10 put 16 of 22 like pairs (73%) in the measured order, where the mark was 75% and chance gives 50%. No other reagent or sort of surface was tested. Si(CH₃)₄, which doesn't react, lay above SiCl₄ on 5 of the 5 fluorides that have both values, where the mark was 5 of 6. No single step's measured barrier was found. RPBE has no dispersion term, so can put a state that dispersion binds, as it does a large adsorbed molecule, far too high. The methods' agreement is therefore also counted without it. A search with twice the effort and another seed led DFT to a highest saddle or a product over 0.1 eV lower in 8 of 28 repeated cases (by up to 1.19 eV), and to another sort of outcome in 3. On bare oxides alone, it found a lower one in 4 of 7. "], "members": [{"member": "Hacac", "note": "F* + Hacac → acac* + HF. acac is acetylacetonate. It's on the prepared surface, which can rebuild to a lower form. Its own record lists a doubt.", "r²SCAN+rVV10": -0.54, "HSE06-D3(BJ)": -0.63, "rev-vdW-DF2": -0.31, "RPBE": 0.92, "ωB97M-V": -0.74}, {"member": "Sn(acac)₂", "note": "F* + Sn(acac)₂ → acac* + SnF(acac). acac is acetylacetonate. It's on the prepared surface, which can rebuild to a lower form. Its own record lists a doubt. ", "r²SCAN+rVV10": -0.73, "HSE06-D3(BJ)": -0.81, "rev-vdW-DF2": -0.59, "RPBE": 0.23, "ωB97M-V": -0.82}], "agreement": {"margin": 0.03, "all methods but RPBE": {"on_each_member's_sign": {"agree": 2, "disagree": 0}, "on_each_pair's_order": {"agree": 1, "disagree": 0}}, "all methods": {"on_each_member's_sign": {"agree": 0, "disagree": 2}, "on_each_pair's_order": {"agree": 1, "disagree": 0}}, "HSE06-D3(BJ) against r²SCAN+rVV10": {"on_each_member's_sign": {"agree": 2, "disagree": 0}, "on_each_pair's_order": {"agree": 1, "disagree": 0}, "mean_difference": -0.085, "mean_absolute_difference_as_percent_of_the_mean_size": 13.4, "mean_absolute_difference_in_changes_between_members_as_percent_of_their_mean_size": 5.3}, "rev-vdW-DF2 against r²SCAN+rVV10": {"on_each_member's_sign": {"agree": 2, "disagree": 0}, "on_each_pair's_order": {"agree": 1, "disagree": 0}, "mean_difference": 0.185, "mean_absolute_difference_as_percent_of_the_mean_size": 29.1, "mean_absolute_difference_in_changes_between_members_as_percent_of_their_mean_size": 47.4}, "ωB97M-V against r²SCAN+rVV10": {"on_each_member's_sign": {"agree": 2, "disagree": 0}, "on_each_pair's_order": {"agree": 1, "disagree": 0}, "mean_difference": -0.145, "mean_absolute_difference_as_percent_of_the_mean_size": 22.8, "mean_absolute_difference_in_changes_between_members_as_percent_of_their_mean_size": 57.9}, "RPBE against r²SCAN+rVV10": {"on_each_member's_sign": {"agree": 0, "disagree": 2}, "on_each_pair's_order": {"agree": 1, "disagree": 0}, "mean_difference": 1.21, "mean_absolute_difference_as_percent_of_the_mean_size": 190.6, "mean_absolute_difference_in_changes_between_members_as_percent_of_their_mean_size": 263.2}}}]}